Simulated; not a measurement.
{"formula": "Pd4PtCu5", "space_group": "P4/mmm", "property": "Bader charges", "method": {"name": "r²SCAN, with Bader's analysis of the density", "program": "our DFT code", "known_error": "In our tests on over 100 crystals, our DFT code's and VASP's mean charges of an element differed by 0.01 e in the median, and by about 0.3 e at most, in perchlorates, where our DFT code's match a calculation with all the electrons."}, "notes": ["Sites are numbered by element in the order of the structure's list, and are given only where an element's atoms differ by 0.05 e or more.", "A Bader charge is not an oxidation state: in a salt it's usually smaller, and in an alloy it also counts how the atoms share the space.", "Our own script averages the atoms' charges, and gives any maximum of the density on a bond between two like atoms of a non-metal or metalloid to those atoms.", "Electrons between the atoms, as in an electride, count as an atom's unless the density has a maximum there.", "The values leave out spin–orbit coupling."], "structure": {"cell": {"a": 2.97, "c": 15.031}, "sites": [["Pd", "2g", 0, 0, 0.2013], ["Pd", "2g", 0, 0, 0.4004], ["Pt", "1a", 0, 0, 0], ["Cu", "1d", 0.5, 0.5, 0.5], ["Cu", "2h", 0.5, 0.5, 0.1011], ["Cu", "2h", 0.5, 0.5, 0.3009]], "relaxed_in": "r²SCAN", "starting_structure": "a calculated one from the Alexandria database"}, "values": {"mean_charges_e": {"Pd": -0.25, "Pt": -0.44, "Cu": 0.29}, "charges_of_unlike_sites_e": {"Cu1": 0.26, "Cu2": 0.34, "Cu3": 0.26}, "mean_basin_volumes_Å3": {"Pd": 15.5, "Pt": 17.2, "Cu": 10.6}}, "ground_state": {"method": "r²SCAN", "program": "our DFT code", "energy_above_hull_meV_per_atom": 10, "magnetic_order": "none"}, "run_times": {"this_property": ["Our DFT code, r²SCAN single point with Bader charges (10 atoms, 676 k-points): 39 s on 4 vCPUs (AMD EPYC)."]}}